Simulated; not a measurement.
{"formula": "AuGa2", "space_group": "Fm-3m", "property": "relaxed structure and ground state", "method": {"name": "r²SCAN+D4", "program": "dft", "in_general": "The crystal is relaxed with density functional theory in a plane-wave PAW code, using r²SCAN+D4, with spin. That is r²SCAN, a meta-GGA functional, with the D4 correction for dispersion forces. DFT starts from a learned potential's guess (PET-MAD or PET-OMat) where that lies near the starting structure, and from the starting structure too where the guess goes far. A few collinear magnetic orders are tried wherever a moment survives, and the relaxation keeps the starting symmetry unless such an order lowers it. All this is at 0 K, for perfectly ordered crystals, without zero-point energy, spin–orbit coupling or a Hubbard U. D4 adds an attraction between pairs of atoms, whose strength goes by their elements, their numbers of neighbours and their estimated charges, and a term for triples. For many elements the pairs' strength can change abruptly with the number of neighbours, which put steps of up to 40 meV per atom in the energies of their measured crystals as we scaled the cells. Such steps turned up with Be, Na, Mg, K, Ca, Cr, Mn, Fe, Co, Ni, Rb, Sr, Tc, Ru, Pd, In, Sn, Cs, Ba, Eu, Re, Os, Tl and Pb, though seldom with some of them. Smaller ones, of up to about 7 meV per atom, also turned up with some of the other elements, most often Mo and W."}, "values": {"volume_Å3_per_atom": 18.65, "density_g_per_cm3": 9.99, "formation_energy_eV_per_atom": -0.219, "band_gap_eV": 0.0, "magnetic_order": "none"}, "structure": {"cell": {"a": 6.071}, "sites": [["Au", "4a", 0, 0, 0], ["Ga", "8c", 0.25, 0.25, 0.25]], "relaxed_in": "r²SCAN+D4", "starting_structure": "a measured one from the Crystallography Open Database", "before_relaxation": {"space_group": "Fm-3m", "cell": {"a": 6.063}, "sites": [["Au", "4a", 0, 0, 0], ["Ga", "8c", 0.25, 0.25, 0.25]]}}, "measured": ["Measured at an unlisted temperature: a = 6.063 Å (Wyckoff, Crystal Structures, volume 1, 1963; COD 9009000). The relaxed volume is 0.4% larger."], "notes_on_the_results": {"notes": ["Relaxed AuGa₂: space group Fm-3m, 3 atoms in the primitive cell, 18.65 Å³ per atom, 9.99 g/cm³", "Neighbours: Au has 8 Ga at 2.63 Å [cube]. Ga has 4 Au at 2.63 Å and 6 Ga at 3.04 Å.", "Formation energy: −0.219 eV per atom, from fcc Au (space group Fm-3m) and α-Ga (space group Cmce).", "Magnetism: no moments. No lower state came from starting with parallel spins.", "Band gap (r²SCAN+D4): none, so it is a metal. The density of states at the Fermi level, averaged over about 0.1 eV, is 0.27 per eV per atom."]}, "run_times": {"this_calculation": ["r²SCAN+D4 single point, 4 runs (3 atoms): from 3 s (8×8×8 k-mesh, spin-polarised, light settings) to 5 s (6×6×6 k-mesh, spin-polarised) on 4 vCPUs (AMD EPYC), summing to 15 s.", "r²SCAN+D4 relaxation, 2 runs (3 atoms): 6 s (9×9×9 k-mesh, 5 steps) and 13 s (16×16×16 k-mesh, 6 steps) on 4 vCPUs (AMD EPYC).", "r²SCAN+D4 single point with band energies (3 atoms, 9×9×9 k-mesh, bands at 132 k-points): 6 s on 4 vCPUs (AMD EPYC).", "Together these used 2.7 vCPU-minutes."]}}